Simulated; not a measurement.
{"formula": "KInS2", "space_group": "C2/c", "property": "the gap in a hybrid whose exact exchange follows the crystal's screening at every distance", "method": {"name": "a range-separated dielectric-dependent hybrid, starting from the crystal as relaxed in r²SCAN+rVV10", "program": "dft", "run_in": "DD-RSH-CAM with spin–orbit coupling", "in_general": "DD-RSH-CAM (Chen et al., 2018, Phys. Rev. Materials 2, 073803) has full exact exchange at short range, and at long range a share 1/ε∞, by r²SCAN. Elements beyond Ni bring spin–orbit coupling, except beside some lanthanides. Zero-point motion is omitted. On 37 semiconductors without O or Cu, at measured cells, its mean error was 0.16 eV, and plain HSE06's 0.22. Many oxides' gaps are 0.5 to 1 eV too wide. The DFT code gives the permittivity, the screening and the levels. Our own scripts fit the range, and find the band edges, taking levels between the k-mesh's points from a like hybrid of shorter range."}, "values": {"band_gap_by_DD-RSH-CAM_in_eV": 4.18, "excess_of_the_least_direct_gap_over_the_band_gap_by_DD-RSH-CAM_in_eV": 0, "electronic_permittivity_by_r²SCAN": 4.07, "inverse_range_of_the_screening_in_Å⁻¹": 1.2}, "structure": {"cell": {"a": 10.991, "b": 10.99, "c": 14.999, "beta": 101.72}, "sites": [["K", "8f", 0.0412, 0.1966, 0.3819], ["K", "8f", 0.2089, 0.4506, 0.1195], ["In", "8f", 0.0992, 0.1827, 0.6549], ["In", "8f", 0.1497, 0.4309, 0.8479], ["S", "4e", 0, 0.4336, 0.25], ["S", "4e", 0, 0.9536, 0.25], ["S", "8f", 0.0443, 0.3146, 0.9494], ["S", "8f", 0.2008, 0.0627, 0.5522], ["S", "8f", 0.2387, 0.1959, 0.2447]], "relaxed_in": "r²SCAN+rVV10", "starting_structure": "a measured one from the Crystallography Open Database"}, "notes_on_the_results": {"notes": ["The DFT code calculated the crystal as relaxed in r²SCAN+rVV10, with no atom moved, and made its orbitals self-consistent in the dielectric-dependent hybrid DD-RSH-CAM. Here its share of exact exchange falls from 100% at short range to 24.5% at long range, and the rest is PBE's. The share is half way down when two electrons are 0.40 Å apart.", "The share at long range is the inverse of the electronic permittivity, which by perturbation theory in r²SCAN is 4.07, the mean of the principal values 3.84, 4.19 and 4.19.", "The inverse range, μ = 1.20 Å⁻¹, is fitted to the screening, as calculated at 2006 wavevectors in the random-phase approximation on r²SCAN's bands.", "Band gap in DD-RSH-CAM, with spin–orbit coupling: 4.18 eV, direct, at Γ. Without the coupling the band gap is 4.21 eV. The change that the coupling makes was found on a coarser k-mesh."]}, "run_times": {"this_calculation": ["r²SCAN DFPT permittivity and Born charges with their ground state (32 atoms, 24 k-points, further k-points of its own for the field's response): 92 s on 16 vCPUs (Intel Xeon).", "RPA@r²SCAN dielectric matrix at one q-point with its ground state (32 atoms, 1 k-point, 3,700 empty bands, 100 eV screening cutoff): 2.4 min on 16 vCPUs (AMD EPYC).", "DD-RSH-CAM single point, 2 runs (32 atoms): 2.0 min (9 k-points) and 2.5 min (12 k-points) on 32 vCPUs.", "DD-RSH-CAM's screened stand-in single point with band energies, 2 runs (32 atoms): 8.1 min (9 k-points, bands at 5 k-points) and 8.6 min (12 k-points, bands at 3 k-points) on 32 vCPUs.", "r²SCAN+SOC single point with band energies (32 atoms, 9 k-points, with a search for the band edges over many further k-points): 19 s on 16 vCPUs (AMD EPYC).", "DD-RSH-CAM+SOC single point (32 atoms, 9 k-points): 41 min on 32 vCPUs (Intel Xeon).", "Together these used 34 vCPU-hours."]}}